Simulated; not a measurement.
{"formula": "Ba4PdO6", "space_group": "R-3c", "property": "effective masses", "method": {"name": "r²SCAN without spin–orbit coupling or phonons, as the bare bands' conductivity masses, averaged over each edge's carriers at 300 K", "program": "The DFT code and BoltzTraP2 26.3.1"}, "notes": ["A carrier's mass is the harmonic mean over directions.", "The distance to the next band is the least at one k-point, among the states within 0.1 eV of the edge.", "The remaining notes are on the crystal's structure and ground state.", "In our tests on compounds of Rh, Ir, Pd, Pt or Au with oxygen or a halogen, the gap in r²SCAN was typically 30 to 50% narrower than HSE06's, which may itself be too wide."], "caution": "Some of these results are doubtful; see the notes after them.", "values": {"electron_mass_mₑ": 4.0, "electron_masses_by_direction_mₑ": {"in the ab plane": 4.2, "along c": 3.6}, "electron_density_of_states_mass_mₑ": 9.6, "effective_density_of_conduction_states_at_300_K_per_cm3": 7.5e+20, "conduction_bottom_at": "Γ", "distance_to_the_next_conduction_band_eV": 0.0, "hole_mass_mₑ": 1.5, "hole_masses_by_direction_mₑ": {"in the ab plane": 1.8, "along c": 1.2}, "hole_density_of_states_mass_mₑ": 1.5, "effective_density_of_valence_states_at_300_K_per_cm3": 4.5e+19, "valence_top_at": "Γ", "distance_to_the_next_valence_band_eV": 0.22}, "structure": {"cell": {"a": 10.224, "c": 12.706}, "sites": [["Ba", "6a", 0, 0, 0.25], ["Ba", "18e", 0.3698, 0, 0.25], ["Pd", "6b", 0, 0, 0], ["O", "36f", 0.0216, 0.1766, 0.4058]], "relaxed_in": "r²SCAN", "starting_structure": "a calculated one from the Materials Project"}, "ground_state": {"method": "r²SCAN", "program": "dft", "energy_above_hull_meV_per_atom": 0, "magnetic_order": "none"}, "notes_on_the_results": {"notes": ["Two bands meet at the conduction bottom.", "The gap of these bands, 1.66 eV, is well under HSE06's with spin–orbit coupling, 2.90, so their edges may be other states than the real ones, or have other shapes."], "on_the_method": {"known_error": "We have no test on bands as narrow as its electrons', whose masses depend strongly on the functional, and whose real carriers often hop as small polarons."}}, "run_times": {"this_property": ["r²SCAN single point with band energies, 5 runs (22 atoms, 32 k-points): from 8 s (bands at 23 k-points) to 55 s (bands at 320 k-points) on 16 vCPUs (AMD EPYC), summing to 2.3 min.", "BoltzTraP2, band interpolation and Boltzmann transport (22 atoms, 10 bands, 385 irreducible k-points): 4 s on 4 vCPUs (Intel Xeon).", "Together these used 37 vCPU-minutes."]}}